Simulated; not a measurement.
{"material": "amorphous As₆Se₉₄", "nominal_atomic_percent": {"As": 6.0, "Se": 94.0}, "how_its_cells_were_made": "A learned potential (a NEP) cooled 6 melts of about 100 atoms (starting temperature 1200 K) at 0.7 K/ps, under 0.3 GPa, and another, PET-MAD, annealed them. VASP, in r²SCAN+rVV10 without spin, then relaxed each glass's atoms and volume at 0 K. The melts were cooled under a load, which was chosen to bring six trial glasses near their measured densities. So fast a quench leaves more disorder than a real glass has, and the composition may really crystallise or unmix.", "cells": 6, "density": {"method": "The volume that VASP's r²SCAN+rVV10 gave after the learned potential's quench.", "known_error": "It was about 4% under the measured density in 32 chalcogenide glasses and films.", "g_per_cm3": 4.21}, "thermal_conductivity": {"method": "Calculated by the harmonic theory of Allen and Feldman, in r²SCAN+rVV10 without spin, by our plane-wave PAW DFT code. That relaxed each cell's atoms again at its volume, to 0.003 eV/Å, and found its force constants by perturbation theory, at 300 eV and Γ. They were interpolated to 4×4×4 wavevectors, with the long-ranged forces of the Born charges. A mode's diffusivity sums its couplings to the others by the heat flux, and we gave that sum's delta function a Gaussian's standard deviation of 0.34 meV, which is four spacings of the lower half of the modes. The modes have Bose–Einstein statistics, and the structure is frozen at every temperature. Anharmonicity, the long free paths of sound waves, any electrons' heat and a film's interfaces are left out.", "known_error": "It usually reads low, and it failed its check on changes. For about 35 chalcogenide glasses and films at room temperature, it gave a median of about 0.75 of the measured value, and 0.6 to 1.15 for eight in ten. Most bulk selenides read about 0.7, as did Ge₂Sb₂Te₅, the best-measured film, while one laboratory's films and two Te-rich glasses mostly read high. It followed the changes among bulk Ge–Ga–Se glasses, but among like tellurides it did worse than assuming none. Other temperatures are unchecked, and many such glasses soften or crystallise below 600 K.", "numerical_tests": "In tests on about ten chalcogenide cells, another k-point moved the value at 300 K by up to 4%, and the recommended 500 eV by about 1% at most. Leaving out the Born charges' forces lowered it by 2 to 6%. VASP's force constants, with our own sum, gave 7% more in one cell. Twice the atoms moved GeSe₂'s by −1 ± 3%.", "cautions": ["Some of these results are doubtful; see the notes after them."], "at_300_k_w_per_m_k": 0.136, "its_standard_error_over_the_cells": 0.003, "by_cell_at_300_k_w_per_m_k": {"1": 0.132, "2": 0.132, "3": 0.139, "4": 0.148, "5": 0.132, "6": 0.137}, "thermal_diffusivity_at_300_k_mm2_per_s": 0.107, "by_temperature_w_per_m_k": {"100 K": 0.126, "150 K": 0.132, "200 K": 0.134, "250 K": 0.136, "300 K": 0.136, "400 K": 0.137, "500 K": 0.137, "600 K": 0.138}, "notes_on_the_results": {"cautions": ["In cell 6, some interpolated modes away from Γ are imaginary, and are left out."]}}, "minimum_thermal_conductivity": {"method": "Cahill and Pohl's formula, for comparison, with the speeds of sound from Voigt's averages of VASP's r²SCAN+rVV10 elastic constants. For those a learned potential proposed how the ions follow a strain.", "known_error": "It reads high. For about 35 chalcogenides, the value at 300 K was a median 1.3 times the measured one, and 1.1 to 2.1 for eight in ten. Such cells' Young's moduli average about 14% under the measured ones, so the speeds are probably a little low.", "longitudinal_and_transverse_speeds_km_per_s": [1.97, 1.02], "at_300_k_w_per_m_k": 0.22, "at_high_temperature_w_per_m_k": 0.23}, "thermodynamics": {"method": "Our harmonic sums over the same r²SCAN+rVV10 modes of our DFT code, at constant volume.", "known_error": "They weren't checked against measurements. They leave out anharmonicity, expansion, the glass transition and the configurational entropy.", "heat_capacity_j_per_g_k": {"100 K": 0.231, "150 K": 0.269, "200 K": 0.287, "250 K": 0.297, "300 K": 0.303, "400 K": 0.309, "500 K": 0.311, "600 K": 0.313}, "vibrational_entropy_at_300_k_j_per_k_and_mole_of_atoms": 44.9, "zero_point_energy_mev_per_atom": 24.2}, "vibrations": {"method": "Our sums over the same harmonic r²SCAN+rVV10 modes and Allen–Feldman diffusivities of our DFT code, with the cells pooled. A participation ratio is 1 where all atoms share a mode's energy equally.", "known_error": "They weren't checked against measurements. In four cells of various glasses, VASP's wavenumbers agreed within about 5 cm⁻¹ (root mean square). So small a cell describes the lowest band poorly, and overstates a localised mode's participation ratio.", "columns": ["per cent of the modes", "their mean diffusivity in mm²/s", "per cent of the conductivity at 300 K", "their mean participation ratio at Γ", "per cent of the infrared intensity at Γ, by the Born charges of every cell"], "by_wavenumber_per_cm": {"0 to 20": [4.3, 0.35, 14.8, 0.45, 0.5], "20 to 40": [12.2, 0.238, 28.4, 0.51, 2.5], "40 to 60": [13.0, 0.17, 21.4, 0.49, 4.5], "60 to 80": [10.5, 0.126, 12.8, 0.44, 5.0], "80 to 100": [8.8, 0.103, 8.8, 0.39, 5.5], "100 to 120": [8.9, 0.073, 6.2, 0.33, 7.5], "120 to 140": [6.5, 0.037, 2.3, 0.22, 5.7], "140 to 160": [1.5, 0.007, 0.1, 0.08, 0.9], "160 to 180": [0.3, 0.001, 0.0, 0.03, 1.4], "180 to 200": [0.8, 0.011, 0.1, 0.04, 6.2], "200 to 220": [5.0, 0.016, 0.7, 0.11, 15.1], "220 to 240": [7.9, 0.024, 1.7, 0.17, 17.7], "240 to 260": [9.1, 0.018, 1.5, 0.16, 12.2], "260 to 280": [9.5, 0.014, 1.1, 0.12, 11.5], "280 to 300": [1.2, 0.002, 0.0, 0.04, 2.3], "300 to 320": [0.1, 0.002, 0.0, 0.02, 0.6], "320 to 340": [0.1, 0.0, 0.0, 0.02, 0.7], "340 to 360": [0.1, 0.0, 0.0, 0.02, 0.2]}}, "dielectric_response": {"method": "Perturbation theory in r²SCAN+rVV10 by our DFT code, on one shifted k-point, with the ions' part from the harmonic modes at Γ. One soft mode can dominate that part in a cell, so these are medians over every cell.", "known_error": "These weren't checked against measurements, and defect levels in a quenched cell's gap can inflate them. In 99 chalcogenide cells the electronic constant was a median 6% above that of a method in VASP, and the static one 9%. In cells 1 and 4, the program warned that the k-points may be too few for this response.", "electronic_dielectric_constant": 7.73, "static_dielectric_constant": 9.9, "mean_born_charges_e": {"As": 1.53, "Se": -0.1}}, "run_times": ["r²SCAN+rVV10 relaxation, perturbation theory with a field and Allen–Feldman sums in our DFT code, 6 runs (100 atoms): 1,051 to 1,740 s each on 16 vCPUs (AMD EPYC)."]}